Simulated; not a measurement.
{"formula": "HfZr3Co2", "space_group": "Fmm2", "property": "phonon-limited electrical resistivity", "method": {"name": "An attempt at harmonic phonons and their coupling to the electrons by linear response in r²SCAN, without spin–orbit coupling, and then at the Boltzmann equation, whose result our own script scales to the converged plasma energy", "program": "dft", "known_error": "In our tests it gave 0.35 to 1.6 times the measured resistivities of 37 compounds, and typically 0.85 times."}, "notes": ["Hf and Zr are ordered here on sites with like surroundings, over which a real sample may mix them at random. The resistivity is the ordered model's. Scattering by disorder is left out, and can far outweigh the phonons', so the disordered alloy's may be many times higher.", "Spin fluctuations are left out, and if they are strong here they would add to the resistivity.", "The remaining notes are on the crystal's structure and ground state.", "r²SCAN puts the magnetic metals Cr, Fe and Co too low in energy beside many of their compounds, so one that has been made can seem unstable, most of all where that element is among its competing phases.", "r²SCAN can give a metal moments that are too large, or that the real one lacks, and can choose the wrong order."], "caution": "Some of these results are doubtful; see the notes after them.", "values": {"resistivity_300K_microohm_cm": null}, "structure": {"cell": {"a": 5.582, "b": 8.859, "c": 8.953}, "sites": [["Hf", "4a", 0, 0, 0], ["Zr", "4a", 0, 0, 0.3515], ["Zr", "8c", 0, 0.1751, 0.676], ["Co", "8b", 0.25, 0.25, 0.4272]], "relaxed_in": "r²SCAN", "starting_structure": "a calculated one from the Open Quantum Materials Database"}, "ground_state": {"method": "r²SCAN", "program": "dft", "energy_above_hull_meV_per_atom": 68, "magnetic_order": "antiferromagnetic"}, "notes_on_the_results": {"notes": ["No value is given. The ground state has moments, which a run in PBEsol didn't keep, and this calculation is of the crystal without them.", "The run's numbers follow all the same. They may be far off.", "The DFT code relaxed the crystal again in r²SCAN, where its volume is 1.1% smaller. Linear response gave its harmonic phonons and their coupling to the electrons, on a mesh that stands for a supercell 16 Å wide. The electrons' smearing of 0.4 eV, with which the phonons were calculated, can hide a weak charge-density wave. For the sums over the Fermi surface, the phonons and their coupling were interpolated onto a much denser mesh.", "By the Boltzmann equation, phonons give a perfect crystal 113 μΩ cm at 300 K, as the inverse of its mean conductivity. It is 110 along a, 112 along b and 118 along c.", "Carriers, in r²SCAN: a plasma energy of 3.18 eV, 1.00 states per eV per atom at the Fermi level, and a root mean square speed of 0.27 × 10⁶ m/s. The plasma energy is a root mean square over directions. It is 3.19 along a, 3.21 along b and 3.14 along c.", "Scattering: λ = 1.10, and λ_tr = 1.04 with each collision counted by how much it turns the current. Half of λ_tr comes from phonons under 13.3 meV. The lifetime, by Drude's formula, is 4.29 fs.", "In μΩ cm, the resistivity is 1207 λ_tr over the square of the plasma energy in eV, times 0.97 for how fully 300 K excites the phonons, and times 0.94 for the rest: the current favours the states that scatter least, and the bands change within kT of the Fermi level. With only the temperature and the phonons' excitation changed, as in Ziman's formula, it rises by 0.351% per K at 300 K, and falls to 20.6 μΩ cm at 77 K, where that formula errs high. Half of the resistivity at 77 K comes from phonons under 11.9 meV.", "The mean free path, weighted by the current, is 1.63 nm. That is so short that a real crystal's resistivity would begin to saturate, below this value. A square wire 8 nm wide along a, the best of three directions at right angles, would have 122 μΩ cm, if its walls scatter every electron diffusely. Wires in other directions may differ: in our two tests on cubic metals, they gave up to 7% more in NiAl, and about twice as much in ReO₃.", "By Drude's formula, the resistivity is scaled from the plasma energy on the Fermi surface's mesh to the converged one. The mean free path isn't scaled, and its change with the mesh isn't given. With an eighth of the points on the mesh for the Fermi surface, the resistivity comes out within 1%, and the wire's differs by 1%. The full mesh's density of states is within 3% of the converged one. There were 2 runs, in which the phonons' mesh, the k-points and the Fermi surface's mesh stood for supercells of the following widths. At 11, 33 and 89 Å, some phonons came out imaginary between the calculated wavevectors. The run at 16, 31 and 94 Å gave this result. Since another run had very soft or imaginary phonons, the crystal may be nearly unstable, and the result is rougher than usual. At q = (0.5, 0.5, 0.5) in the reciprocal axes of the cell that is given, where a distortion would double the primitive cell, the phonons are merely interpolated, so an instability there could be missed."]}, "run_times": {"this_property": ["r²SCAN single point, 2 runs (6 atoms): 5 s (105 k-points) and 11 s (768 k-points) on 4 vCPUs (AMD EPYC).", "r²SCAN relaxation (6 atoms, 7×7×7 k-mesh, 5 steps): 11 s on 4 vCPUs (AMD EPYC).", "r²SCAN DFPT electron–phonon coupling with its ground state, Boltzmann resistivity and Eliashberg equations, completed despite an imaginary phonon (6 atoms, 432 k-points, 16-point q-mesh, 8,192-point fine k- and q-mesh): 84 min on 60 vCPUs (Intel Xeon).", "r²SCAN DFPT electron–phonon coupling with its ground state, Boltzmann resistivity and Eliashberg equations (6 atoms, 6×6×6 k-mesh, 3×3×3 q-mesh, 18×18×18 fine k- and q-mesh): 12 min on 60 vCPUs (Intel Xeon).", "Together these used 96 vCPU-hours."]}}